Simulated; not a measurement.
{"material": "A free film of monoclinic (P2₁/c) Hf0.5Zr0.5O2 with (110) faces, 8 layers of cations thick, at its crystal's own lattice, with 2 × (O replaced by 2 F) on each face of the cell", "series": ["A free film of monoclinic (P2₁/c) Hf0.5Zr0.5O2 with (110) faces, 8 layers of cations thick, at its crystal's own lattice, with both faces ended alike. What changes is the ending.", "A free film of a compound in the phase monoclinic (P2₁/c) with (110) faces, 8 layers of cations thick, at its crystal's own lattice, with 2 × (O replaced by 2 F) on each face of the cell. What changes is the compound.", "A free film of Hf0.5Zr0.5O2 with faces that come from the fluorite cube's {110}, 8 layers of cations thick, at its crystal's own lattice, with 2 × (O replaced by 2 F) on each face of the cell. What changes is the phase and its face.", "A free film of monoclinic (P2₁/c) Hf0.5Zr0.5O2 with (110) faces, 8 layers of cations thick, at its crystal's own lattice, with n × (O replaced by 2 F) on each face of the cell. What changes is the number n."], "method": "Plane-wave PAW DFT in VASP 6.6.1, with static nuclei and a 600 eV cutoff, on a neutral periodic film of Zr8Hf8O28F8 with 14 Å of vacuum and a dipole correction. It was cut from the crystal's r²SCAN+rVV10 structure (indexed on a cell of 5.109, 5.208 and 5.269 Å at 90.0°, 99.2° and 90.0°), with a face of 5.269 × 7.295 Å at 96.4°. Hf and Zr fill alternate planes, which cross the film. Energies are on a 2×1 k-mesh that is shifted off Γ. Levels are on a 2×2 one with Γ, which can miss a band's edge, and so are HSE06's energies, as differences from r²SCAN+rVV10's. One-shot HSE06 is HSE06's energy and levels on r²SCAN+rVV10's orbitals, without self-consistency. There is no vibrational energy, substrate or electrode. The learned potential PET-MAD, with an electrostatic term of ours, relaxed 1038 arrangements of a face on 1 cut of the crystal, with the inside held, and then 41 whole films. With its steps, r²SCAN+rVV10 relaxed 3 structures, and this is the lowest that keeps the phase. The others ended +0.16 and +0.25 eV from it. No larger cell was searched, and no other phase unless the film fell into it. Every atom was free, with no symmetry. The other functionals' values are single points on that structure and on its crystal's. By our own marks, a film keeps its phase if at most a twentieth of its middle layers' bonds break, as few are new, and as vectors they lie within 0.42 Å of the crystal's on average. A bond that moves by over 1.2 Å counts as broken.", "known_errors": ["We have no measured energy for this sort of ending.", "The crystals' ionisation energies in HSE06, one-shot or self-consistent, against 9 from photoemission on oxides and GaN: 7% off on average (our mark is 10%), and 3 are too large in size; the changes between them are 71% off (mark 50%), and 24 of 27 go the right way. This missed our marks.", "A search with twice the effort, from another seed, found a lower form, by over 0.02 J/m², in 3 of 34 films with an ending or moved ions that keep their phase. The largest gain was 0.09 J/m², or 8% of their mean surface energy.", "The records give the forms so found, but a film with no such start may have missed as much.", "In PBEsol, Quantum ESPRESSO's energies for each area differ from VASP's by 1.1% on average, in 82 of our bare films.", "On average over the 306 of our bare Hf0.5Zr0.5O2 films that had both, one-shot HSE06 differs from self-consistent HSE06 by 0.2% in the energy for each area, +0.05 eV (+0.6%) in the ionisation energy and +0.13 eV (+2.4%) in the gap."], "thickness_at_the_crystal's_density_nm": 1.45, "r²SCAN+rVV10_phase": "Of the 78 bonds that its middle has as cut, it has broken 0, and it has made 0 new. As vectors they lie 0.05 Å from the crystal's. The coordination there is 6.8. So it keeps its phase.", "energies": {"about": "The film's energy over that of its crystal and the gases, for the area of its two faces, so it's their mean. The cell takes up 8 HF and gives off 4 H2O, as free molecules at 0 K.", "surface_energy_J_per_m2": {"r²SCAN+rVV10": -0.214, "r²SCAN": -0.398, "PBEsol": -0.309, "LDA": -0.284, "one-shot HSE06": -0.374}, "the_compound's_usual_phase": "monoclinic (P2₁/c)", "the_film's_energy_over_that_phase's_crystal_and_the_gases_meV_per_cation": {"r²SCAN+rVV10": -63.3, "r²SCAN": -118.4, "PBEsol": -92.1, "LDA": -84.5, "one-shot HSE06": -111.3}, "its_own_crystal's_part_of_that_meV_per_cation": {"r²SCAN+rVV10": 0.4, "r²SCAN": 0.3, "PBEsol": 0.1, "LDA": 0.3, "one-shot HSE06": 0.1}, "coverage": "5.24 × (O replaced by 2 F) per nm²", "energy_of_the_change_from_the_bare_film_eV": {"for": "each (O replaced by 2 F)", "r²SCAN+rVV10": -2.406, "r²SCAN": -2.353, "PBEsol": -2.098, "LDA": -2.293, "one-shot HSE06": -2.166, "methods_agree_on_the_sign": "yes"}}, "r²SCAN+rVV10_stress": {"about": "The film's stress beyond its crystal's, as the mean of its two faces. It's positive where a face would shrink, and x is along the cell's first axis.", "surface_stress_N_per_m": {"xx": -0.06, "yy": -0.51, "xy": 0.1}}, "levels_eV": {"the_top's_vacuum_over_the_bottom's": {"r²SCAN+rVV10": -0.07, "r²SCAN": -0.07, "PBEsol": -0.06, "LDA": -0.04}, "about_the_edges": "Against the vacuum beside each face. The film's own edges are its last filled and first empty levels, wherever in the film they lie. The crystal's edges are those of the bulk, placed by the mean potential at the middle layers' cations, so they leave out surface states and confinement.", "the_film's_own_edges": {"r²SCAN+rVV10": {"top": {"ionisation_energy": 9.74, "electron_affinity": 5.2}, "bottom": {"ionisation_energy": 9.81, "electron_affinity": 5.27}, "gap": 4.54}, "one-shot HSE06": {"top": {"ionisation_energy": 10.48, "electron_affinity": 4.75}, "bottom": {"ionisation_energy": 10.55, "electron_affinity": 4.81}, "gap": 5.73}}, "the_crystal's_edges": {"r²SCAN+rVV10": {"top": {"ionisation_energy": 9.71, "electron_affinity": 5.38}, "bottom": {"ionisation_energy": 9.78, "electron_affinity": 5.45}, "gap": 4.32}, "one-shot HSE06": {"top": {"ionisation_energy": 10.44, "electron_affinity": 4.93}, "bottom": {"ionisation_energy": 10.51, "electron_affinity": 5.0}, "gap": 5.5}}, "change_in_the_crystal's_ionisation_energy_from_the_bare_film_as_the_faces'_mean": {"r²SCAN+rVV10": 3.61, "one-shot HSE06": 3.61, "methods_agree_on_the_sign": "yes"}}, "r²SCAN+rVV10_structure": {"about": "Coordinations are Hoppe's effective ones, with their weighted bond lengths. An anion's charge is Bader's, with its hydrogens'. A face's anions are those down to 1.2 Å under its outer layer of cations.", "space_group_within_0.05_A": "P1", "its_cut_leaves_two_like_faces": true, "the_crystal": {"coordination": 6.7, "bond_A": 2.134, "bader_charge_e": 2.66, "anions": ["4 O on 3 cations at 2.09 Å, -1.31 e", "4 O on 4 cations at 2.20 Å, -1.36 e"]}, "layers_of_cations_from_the_top": {"coordination": [5.5, 6.8, 6.8, 6.7, 6.7, 6.8, 6.8, 5.6], "bond_A": [2.05, 2.126, 2.137, 2.136, 2.135, 2.137, 2.124, 2.054], "bader_charge_e": [2.69, 2.69, 2.67, 2.66, 2.66, 2.67, 2.68, 2.7]}, "spacings_between_them_A": [1.572, 2.065, 1.543, 2.089, 1.545, 2.065, 1.568], "their_changes_from_the_crystal's_percent": [3.9, -2.1, 2.0, -1.0, 2.2, -2.2, 3.7], "each_face's_anions_and_any_foreign_ones_inside": {"top": ["2 F on 1 cation at 1.89 Å, -0.66 e", "1 F on 2 cations at 2.14 Å, -0.77 e", "1 F on 3 cations at 2.24 Å, -0.77 e", "3 O on 3 cations at 2.08 Å, -1.30 e"], "bottom": ["2 F on 1 cation at 1.89 Å, -0.66 e", "1 F on 2 cations at 2.12 Å, -0.75 e", "1 F on 3 cations at 2.24 Å, -0.78 e", "3 O on 3 cations at 2.08 Å, -1.30 e"]}, "cell_A": [[5.269, 0.0, 0.0], [-0.817, 7.249, 0.0], [0.0, 0.0, 30.1]], "fractional_positions": {"F": "0.1402 0.7984 0.7680; 0.1422 0.2365 0.7661; 0.3887 0.5197 0.7164; 0.5480 0.8985 0.7130; 0.4984 0.9020 0.2868; 0.6460 0.2807 0.2822; 0.8698 0.5730 0.2324; 0.8968 0.0114 0.2320", "O": "0.9034 0.5318 0.7080; 0.0505 0.0133 0.6892; 0.7188 0.2380 0.6732; 0.2609 0.3437 0.6479; 0.3990 0.7365 0.6441; 0.8936 0.7338 0.6417; 0.4682 0.0351 0.5967; 0.9687 0.0494 0.5948; 0.6321 0.4278 0.5929; 0.1438 0.5320 0.5691; 0.8232 0.7648 0.5494; 0.3366 0.8601 0.5277; 0.9832 0.2453 0.5237; 0.4839 0.2542 0.5221; 0.5519 0.5522 0.4762; 0.0526 0.5626 0.4743; 0.7041 0.9489 0.4718; 0.2180 0.0474 0.4493; 0.8990 0.2806 0.4292; 0.4104 0.3797 0.4066; 0.0667 0.7583 0.4032; 0.5670 0.7709 0.4019; 0.1415 0.0743 0.3565; 0.6357 0.0687 0.3544; 0.7778 0.4672 0.3509; 0.3183 0.5730 0.3259; 0.9949 0.7996 0.3089; 0.1303 0.2784 0.2905", "Hf": "0.0677 0.2898 0.7062; 0.6230 0.5029 0.6579; 0.1654 0.8014 0.5890; 0.7003 0.0174 0.5372; 0.2462 0.3185 0.4676; 0.7797 0.5334 0.4168; 0.3315 0.8368 0.3487; 0.8756 0.0454 0.2938", "Zr": "0.1588 0.7654 0.7061; 0.7031 0.9723 0.6501; 0.2548 0.2769 0.5817; 0.7889 0.4924 0.5310; 0.3345 0.7931 0.4617; 0.8693 0.0089 0.4099; 0.4103 0.3085 0.3408; 0.9657 0.5220 0.2915"}}, "run_times": ["a crystal's r²SCAN+rVV10 relaxation in VASP, with steps from PET-MAD, 2 runs (12 atoms): 255 to 263 s each on 16 vCPUs (AMD EPYC).", "a search of the faces with the learned potential PET-MAD, 5 runs (48 to 52 atoms): 185 to 464 s each on 16 vCPUs (AMD EPYC, Intel Xeon).", "a film's r²SCAN+rVV10 relaxation in VASP, with steps from PET-MAD, 4 runs (48 to 52 atoms): 281 to 1,076 s each on 16 vCPUs (AMD EPYC, Intel Xeon).", "relaxations with the learned potential PET-MAD, 2 runs (48 to 52 atoms): 29 to 30 s each on 8 vCPUs (AMD EPYC).", "a film's single points in VASP, in r²SCAN+rVV10, r²SCAN, PBEsol and the LDA, with Bader's charges by critic2, 2 runs (48 to 52 atoms): 765 to 784 s each on 16 vCPUs (AMD EPYC).", "a film's one-shot HSE06 single point in VASP, after one in r²SCAN+rVV10, 2 runs (48 to 52 atoms): 810 to 915 s each on 16 vCPUs (AMD EPYC).", "a crystal's single points in VASP, in r²SCAN+rVV10, r²SCAN, PBEsol and the LDA, with Bader's charges by critic2 (12 atoms): 167 s on 8 vCPUs (AMD EPYC).", "a crystal's one-shot HSE06 single point in VASP, after one in r²SCAN+rVV10, 3 runs (12 atoms): 180 to 282 s each on 8 vCPUs (AMD EPYC).", "a crystal's single points in VASP, in r²SCAN+rVV10, r²SCAN, PBEsol and the LDA, with Bader's charges by critic2, 2 runs (12 atoms): 261 to 322 s each on 16 vCPUs (AMD EPYC).", "a film's HSE06 single point in VASP, after one in r²SCAN+rVV10 (48 atoms): 5,384 s on 32 vCPUs (AMD EPYC).", "a crystal's HSE06 single point in VASP, after one in r²SCAN+rVV10 (12 atoms): 856 s on 32 vCPUs (AMD EPYC).", "a molecule's r²SCAN+rVV10 relaxation in VASP, and its single points in the other functionals, 2 runs (2 to 3 atoms): 457 to 496 s each on 16 vCPUs (AMD EPYC)."]}